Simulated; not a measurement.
{"formula": "Ca2CrTaO6", "space_group": "P2_1/m", "property": "magnetic ordering temperature, exchange couplings and magnons", "method": {"name": "r²SCAN linear response, with a classical Monte Carlo", "program": "The DFT code and UppASD 6.0.2", "known_error": "On insulators it came within a fifth of the measured ordering temperature for 10 of 16 in our first test, but within a quarter for only 3 of 11 in a second, where it gave 0.5 to 5 times the measured one."}, "notes": ["The spins are turned slightly, with all the electrons free to relax, and the energy is mapped on E = −Σ J e·e over pairs of unit vectors, so a positive J favours parallel spins.", "The magnons are from linear spin-wave theory without anisotropy.", "The response is on a k-mesh of 54 points, with 412 empty bands and a smearing of 0.05 eV.", "The response leaves out the U with which the crystal was relaxed.", "The Curie–Weiss temperature is much rougher than an ordering temperature, and can have the wrong sign where couplings compete.", "A coupling's neighbours are the number of such pairs that an atom of its first site has, on average.", "With the same couplings, quantum spins S would have mean-field and Curie–Weiss temperatures (S + 1)/S times as large as these classical ones.", "For Cr, Mn, Fe and Ni, r²SCAN's couplings are about 1.1 to 1.7 times too strong (judging by Alaei et al., arXiv:2504.15764). Classical spins order too low, which partly hides that in the temperature.", "The values leave out spin–orbit coupling.", "The remaining notes are on the crystal's structure and ground state.", "In our tests on oxides, the gap in r²SCAN with a U missed measured ones by 0.5 eV on average, and was about as often too wide as too narrow.", "r²SCAN+U can choose the wrong magnetic order, or give one to a crystal that really has none."], "caution": "The crystal's structure or ground state is in some doubt; see the notes after the results.", "structure": {"cell": {"a": 5.394, "b": 7.74, "c": 5.526, "beta": 90.14}, "sites": [["Ca", "2e", 0.011, 0.25, 0.4385], ["Ca", "2e", 0.4936, 0.25, 0.963], ["Cr", "2a", 0, 0, 0], ["Ta", "2d", 0.5, 0, 0.5], ["O", "2e", 0.5864, 0.25, 0.5243], ["O", "2e", 0.914, 0.25, 0.0264], ["O", "4f", 0.2082, 0.0428, 0.7036], ["O", "4f", 0.2976, 0.0443, 0.2102]], "relaxed_in": "r²SCAN+U (U = 1 eV on Cr)", "starting_structure": "a calculated one from the Materials Project"}, "values": {"neel_temperature_K": 52, "mean_field_temperature_K": 136, "curie_weiss_temperature_K": -143, "model_keeps_the_order": true, "magnon_bandwidth_meV": 25, "fastest_magnon_speed_km_per_s": 14, "slowest_magnon_speed_km_per_s": 2.9, "mean_spins_with_what_they_induce_μB": {"Cr": 2.95}, "chief_couplings": [{"pair": "Cr–Cr", "distance_Å": 3.87, "neighbours": 2, "spins": "opposed", "J_meV": -15.5}, {"pair": "Cr–Cr", "distance_Å": 5.39, "neighbours": 2, "spins": "opposed", "J_meV": -0.9}, {"pair": "Cr–Cr", "distance_Å": 5.53, "neighbours": 2, "spins": "opposed", "J_meV": -1.4}, {"pair": "Cr–Cr", "distance_Å": 7.74, "neighbours": 2, "spins": "parallel", "J_meV": -0.36}, {"pair": "Cr–Cr", "distance_Å": 7.74, "neighbours": 2, "spins": "parallel", "J_meV": 0.3}]}, "ground_state": {"method": "r²SCAN+U", "program": "dft", "energy_above_hull_meV_per_atom": 27, "magnetic_order": "antiferromagnetic"}, "notes_on_the_results": {"notes": ["In this calculation it is an insulator.", "All of one atom's couplings add up to: Cr +35.1 meV. In such a sum each counts as positive where it favours this order. The model fades them out between 7 and 14 Å, and each sum is of the faded ones, though the chief couplings are given whole. In the model, parallel spins lie 36 meV per spin above this order, with the structure held.", "In the model this order is stable against every small turn, so no spiral, canting or other order lies lower.", "The remaining notes are on the crystal's structure and ground state.", "The crystal lies 27 meV per atom above another structure of this formula, one from the Materials Project in space group P2_1/c."]}, "run_times": {"this_property": ["r²SCAN single point (40 atoms, 36 k-points, spin-polarised, light settings): 12 s on 16 vCPUs (AMD EPYC).", "r²SCAN single point with exchange couplings (40 atoms, 54 k-points, spin-polarised): 10 min on 16 vCPUs (AMD EPYC).", "UppASD, classical Heisenberg Monte Carlo temperature scan with the model's ground state and spin waves (4 spins and 212 couplings per cell, supercells of some thousands of spins): 24 s on 16 vCPUs (AMD EPYC).", "Together these used 2.9 vCPU-hours."]}}